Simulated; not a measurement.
{"material": "NaNbO₃/La₀.₅Bi₀.₅Al₀.₂₅Sc₀.₇₅O₃ on NaNbO₃(001)", "family": "junctions of perovskite oxides", "design": {"substrate": "NaNbO3", "face": "001", "first": "NaNbO3", "second": "La0.5Bi0.5Al0.25Sc0.75O3"}, "junction": "NaNbO₃/La₀.₅Bi₀.₅Al₀.₂₅Sc₀.₇₅O₃ on NaNbO₃(001)", "structure": "perovskite", "substrate": "NaNbO₃", "face": "(001)", "method": {"program": "dft", "version": "0.2.0 for most permittivities and relaxations of superlattices", "settings": "PAW at 520 eV. Each layer is relaxed in r²SCAN as a strained bulk crystal. Its band edges are those of a dielectric-dependent hybrid, which is PBE0 with its share of exact exchange set once to the inverse of the layer's electronic permittivity in r²SCAN. r²SCAN adds the shifts from a finer k-mesh and from spin–orbit coupling. The potentials at the atoms of an r²SCAN superlattice line up the two layers, whose middles are held while the interfaces relax, and the barriers are the mean of its two interfaces'."}, "check_against_measurements": {"summary": "The barrier for holes was compared with five measured junctions (Schafranek et al., 2011; Treske et al., 2015; Baniecki et al., 2017; Kim et al., 2019; Hoffmann et al., 2026), which are too few for a verdict. Two of the five are photoemission values that their authors think 0.3 and 0.4 eV too small, and two more junctions were left out since laboratories disagree. Its mean error was 0.58 eV in a value, more than the measured values' mean size of 0.34 eV, and 0.43 eV in a change between two junctions, which beats predicting no change (0.73 eV) only through one of the five. Two barriers calculated as 1.1 eV were measured as 0.16 and 0.30 eV, and one calculated as −0.54 eV as 0.15 eV. HSE06, which hadn't been chosen beforehand, did better on the same five, with 0.37 eV in a value and 0.16 eV in a change. The barrier for electrons did worse than predicting no change, with a mean error of 1.2 eV on six junctions, whose values were derived from valence offsets and gaps, or from tunnelling fits that their authors call underestimates (Kim et al., 2017 and 2019; Cho et al., 2021). Alloys and the gaps are unchecked.", "properties": {"barrier for holes": {"bar": "missed, with too few cases, an error in a change of 0.43 eV, against a bar of 0.35 and 0.73 for predicting no change, and an error in a value of 0.58 eV, against a bar of 0.17", "least_change_taken_as_resolved": "0.75 eV"}}, "failed": {"barrier for electrons": "an error in a change of 0.83 eV, against a bar of 0.13 and 0.27 for predicting no change"}}, "warnings": "An alloy is one small ordered cell, the interfaces are undoped, and the atoms don't vibrate. Whether a layer could be grown, or would relax its strain, separate or take another structure, is untested. Each bulk layer keeps a centre of inversion, so a ferroelectric is calculated unpolarised. The superlattice's free planes can polarise. In five junctions with a titanate, barring their moves in the plane changed the r²SCAN line-up by up to 0.05 eV. Relaxed in the DFT code's r²SCAN, eleven alloys' lattice constants lay from 0.1% below to 0.8% above the interpolated ones, so an alloy's strains can be out by that much. Two B cations in equal amounts are in rock-salt order, whose gap may be far from a random alloy's. The layers share an AO plane at one interface and a BO₂ plane at the other, and the barriers are the mean of the two. Those planes leave no charge even where the cations' valences differ, so any electron gas is left out.", "definitions": "The barrier for electrons is the second layer's conduction edge less the first's, and that for holes is the first's valence edge less the second's. Of the four methods, the last is the result, and the only one that the check against measurements speaks of. The substrate only sets the lattice in the plane. Strain is positive under tension, against a lattice that in an alloy is interpolated linearly between calculated ones.", "barriers_from_the_first_layer_into_the_second_eV": {"r²SCAN": {"electrons": 1.609, "holes": -0.782}, "HSE06": {"electrons": 1.594, "holes": -1.011}, "dielectric-dependent hybrid": {"electrons": 1.592, "holes": -0.905}, "that hybrid with spin–orbit coupling": {"electrons": 0.972, "holes": -0.912}}, "calculated_alignment": "staggered (type II)", "layers": [{"material": "NaNbO₃", "is_an_ordered_model_of_an_alloy": false, "strains_along_the_cell_vectors_in_the_plane_percent": [0.0, 0.0], "principal_strains_in_the_plane_percent": [0.0, 0.0], "strain_along_the_growth_percent": 0.15, "mean_bonds_A": {"Nb–O": 1.984}, "mean_B_O_B_angles_degrees": {"in the plane": 156.2, "across the plane": 157.5}, "electronic_permittivity_r2scan": 5.57, "share_of_exact_exchange": 0.18, "orbitals_of_the_edges_r2scan": {"valence": {"O 2p": 0.995}, "conduction": {"O 2p": 0.02, "Nb 4d": 0.98}}, "gap_eV": {"r²SCAN": 2.491, "HSE06": 3.401, "dielectric-dependent hybrid": 3.551, "that hybrid with spin–orbit coupling": 3.531}, "structure_before_relaxing_A": {"symbols": ["O", "O", "O", "O", "O", "O", "O", "O", "O", "O", "O", "O", "Nb", "Nb", "Nb", "Nb", "Na", "Na", "Na", "Na"], "cell": [[5.492, 0.0, 0.0], [0.0, 5.492, 0.0], [0.0, 0.0, 7.767]], "positions": [[1.2357, 1.5103, -0.194172], [3.9817, 1.2357, 0.194172], [1.5103, 4.2563, -0.194172], [4.2563, 3.9817, 0.194172], [0.274605, 0.0, 1.94175], [2.471395, 2.746, 1.94175], [1.2357, 1.5103, 4.077672], [3.9817, 1.2357, 3.689328], [1.5103, 4.2563, 4.077672], [4.2563, 3.9817, 3.689328], [-0.274605, 0.0, 5.82525], [3.020605, 2.746, 5.82525], [0.0, 0.0, 0.0], [2.746, 2.746, 0.0], [0.0, 0.0, 3.8835], [2.746, 2.746, 3.8835], [2.746, 0.0, 1.94175], [0.0, 2.746, 1.94175], [2.746, 0.0, 5.82525], [0.0, 2.746, 5.82525]]}, "structure_after_relaxing_A": {"symbols": ["O", "O", "O", "O", "O", "O", "O", "O", "O", "O", "O", "O", "Nb", "Nb", "Nb", "Nb", "Na", "Na", "Na", "Na"], "cell": [[5.492, 0.0, 0.0], [0.0, 5.492, 0.0], [0.0, 0.0, 7.778423]], "positions": [[1.157296, 1.586219, 7.504039], [3.903296, 1.159781, 0.274384], [1.588704, 4.332219, 7.504039], [4.334704, 3.905781, 0.274384], [0.378825, 0.0788, 1.944606], [2.367175, 2.8248, 1.944606], [1.157296, 1.586219, 4.163596], [3.903296, 1.159781, 3.614827], [1.588704, 4.332219, 4.163596], [4.334704, 3.905781, 3.614827], [5.113175, -0.0788, 5.833817], [3.124825, 2.6672, 5.833817], [0.0, 0.0, 0.0], [2.746, 2.746, 0.0], [0.0, 0.0, 3.889212], [2.746, 2.746, 3.889212], [2.76363, -0.13795, 1.944606], [-0.01763, 2.60805, 1.944606], [2.72837, 0.13795, 5.833817], [0.01763, 2.88395, 5.833817]]}}, {"material": "La₀.₅Bi₀.₅Al₀.₂₅Sc₀.₇₅O₃", "is_an_ordered_model_of_an_alloy": true, "strains_along_the_cell_vectors_in_the_plane_percent": [-2.36, -2.36], "principal_strains_in_the_plane_percent": [-2.36, -2.36], "strain_along_the_growth_percent": 2.72, "mean_bonds_A": {"Al–O": 1.938, "Sc–O": 2.081}, "mean_B_O_B_angles_degrees": {"in the plane": 148.7, "across the plane": 153.4}, "electronic_permittivity_r2scan": 5.35, "share_of_exact_exchange": 0.187, "orbitals_of_the_edges_r2scan": {"valence": {"O 2p": 0.796, "La 4f": 0.008, "Bi 6s": 0.182}, "conduction": {"O 2s": 0.053, "O 2p": 0.141, "Sc 3d": 0.085, "La 5d": 0.047, "La 4f": 0.029, "Bi 6p": 0.631}}, "gap_eV": {"r²SCAN": 3.318, "HSE06": 3.983, "dielectric-dependent hybrid": 4.237, "that hybrid with spin–orbit coupling": 3.592}, "structure_before_relaxing_A": {"symbols": ["O", "O", "O", "O", "O", "O", "O", "O", "O", "O", "O", "O", "Al", "Sc", "Sc", "Sc", "La", "Bi", "La", "Bi"], "cell": [[5.492, 0.0, 0.0], [0.0, 5.492, 0.0], [0.0, 0.0, 8.070034]], "positions": [[1.2357, 1.5103, -0.20175], [3.9817, 1.2357, 0.20175], [1.5103, 4.2563, -0.20175], [4.2563, 3.9817, 0.20175], [0.274602, 0.0, 2.017509], [2.471398, 2.746, 2.017509], [1.2357, 1.5103, 4.236767], [3.9817, 1.2357, 3.833268], [1.5103, 4.2563, 4.236767], [4.2563, 3.9817, 3.833268], [-0.274602, 0.0, 6.052526], [3.020602, 2.746, 6.052526], [0.0, 0.0, 0.0], [2.746, 2.746, 0.0], [0.0, 0.0, 4.035017], [2.746, 2.746, 4.035017], [2.746, 0.0, 2.017509], [0.0, 2.746, 2.017509], [2.746, 0.0, 6.052526], [0.0, 2.746, 6.052526]]}, "structure_after_relaxing_A": {"symbols": ["O", "O", "O", "O", "O", "O", "O", "O", "O", "O", "O", "O", "Al", "Sc", "Sc", "Sc", "La", "Bi", "La", "Bi"], "cell": [[5.492, 0.0, 0.0], [0.0, 5.492, 0.0], [0.02934, -0.003407, 8.171517]], "positions": [[1.107064, 1.532542, 7.796073], [3.956081, 1.086469, 0.280201], [1.565259, 4.402124, 7.891316], [4.414276, 3.956051, 0.375444], [0.427559, 0.159611, 1.945092], [2.241214, 2.792154, 2.028475], [1.077063, 1.681789, 4.596071], [3.772364, 1.01323, 3.800843], [1.748975, 4.475363, 4.370674], [4.444277, 3.806804, 3.575446], [5.09378, -0.163019, 6.226426], [3.280126, 2.696439, 6.143042], [-0.0, -0.0, -0.0], [2.746, 2.746, -0.0], [0.01467, -0.001704, 4.085759], [2.76067, 2.744296, 4.085759], [2.815962, -0.171042, 2.017133], [-0.021341, 2.557813, 1.941107], [2.705378, 0.167635, 6.154384], [0.050681, 2.93078, 6.23041]]}}], "superlattice": {"thicknesses_A": {"La₀.₅Bi₀.₅Al₀.₂₅Sc₀.₇₅O₃": 22.5, "NaNbO₃": 25.3}, "atoms_held": [1, 3, 6, 8, 11, 14, 17, 20, 23, 26, 29, 31, 34, 36, 39, 42, 45, 48, 51, 53, 56, 59, 63, 66, 70, 73, 76, 79, 82, 85, 89, 92, 95, 98, 102, 105, 108, 111, 115, 118], "structure_before_relaxing_A": {"symbols": ["O", "O", "O", "O", "O", "O", "O", "O", "O", "O", "O", "O", "O", "O", "O", "O", "O", "O", "O", "O", "O", "O", "O", "O", "O", "O", "O", "O", "O", "O", "O", "O", "O", "Al", "Al", "Al", "Sc", "Sc", "Sc", "Sc", "Sc", "Sc", "Sc", "Sc", "La", "La", "La", "Bi", "Bi", "Bi", "La", "La", "Bi", "Bi", "Bi", "O", "O", "O", "O", "O", "O", "O", "O", "O", "O", "O", "O", "O", "O", "O", "O", "O", "O", "O", "O", "O", "O", "O", "O", "O", "O", "O", "O", "O", "O", "O", "O", "O", "O", "O", "O", "O", "O", "O", "Nb", "Nb", "Nb", "Nb", "Nb", "Nb", "Nb", "Nb", "Nb", "Nb", "Nb", "Nb", "Nb", "Na", "Na", "Na", "Na", "Na", "Na", "Na", "Na", "Na", "Na", "Na", "Na", "Na"], "cell": [[5.492, 0.0, 0.0], [0.0, 5.492, 0.0], [0.080685, -0.009369, 47.751546]], "positions": [[1.158409, 1.52658, 47.376102], [1.107064, 1.532542, 7.796073], [1.136404, 1.529135, 15.96759], [3.985421, 1.083062, 8.451718], [4.014761, 1.079655, 16.623235], [1.616604, 4.396162, 47.471345], [1.565259, 4.402124, 7.891316], [1.594599, 4.398717, 16.062833], [4.443616, 3.952644, 8.546961], [4.472956, 3.949237, 16.718478], [0.427559, 0.159611, 1.945092], [0.456899, 0.156204, 10.116609], [0.486239, 0.152797, 18.288126], [2.241214, 2.792154, 2.028475], [2.270554, 2.788747, 10.199992], [2.299894, 2.78534, 18.371509], [1.077063, 1.681789, 4.596071], [1.106403, 1.678382, 12.767588], [1.135743, 1.674975, 20.939105], [3.772364, 1.01323, 3.800843], [3.801704, 1.009823, 11.97236], [3.831044, 1.006416, 20.143877], [1.748975, 4.475363, 4.370674], [1.778315, 4.471956, 12.542191], [1.807655, 4.468549, 20.713708], [4.444277, 3.806804, 3.575446], [4.473617, 3.803397, 11.746963], [4.502957, 3.79999, 19.91848], [5.09378, 5.328981, 6.226426], [5.12312, 5.325574, 14.397943], [3.280126, 2.696439, 6.143042], [3.309466, 2.693032, 14.314559], [3.338806, 2.689625, 22.486076], [0.0, 0.0, -0.0], [0.02934, 5.488593, 8.171517], [0.05868, 5.485186, 16.343034], [2.77534, 2.742593, 8.171517], [2.80468, 2.739186, 16.343034], [0.01467, 5.490296, 4.085759], [0.04401, 5.486889, 12.257276], [0.07335, 5.483482, 20.428793], [2.76067, 2.744296, 4.085759], [2.79001, 2.740889, 12.257276], [2.81935, 2.737482, 20.428793], [2.815962, 5.320958, 2.017133], [2.845302, 5.317551, 10.18865], [2.874642, 5.314144, 18.360167], [5.470659, 2.557813, 1.941107], [5.499999, 2.554406, 10.112624], [0.037339, 2.550999, 18.284141], [2.705378, 0.167635, 6.154384], [2.734718, 0.164228, 14.325901], [0.050681, 2.93078, 6.23041], [0.080021, 2.927373, 14.401927], [0.109361, 2.923966, 22.573444], [1.237981, 1.57685, 24.141893], [1.237981, 1.57685, 31.920316], [1.237981, 1.57685, 39.698739], [3.983981, 1.150412, 24.690661], [3.983981, 1.150412, 32.469084], [3.983981, 1.150412, 40.247507], [3.903296, 1.159781, 0.274384], [1.669389, 4.32285, 24.141893], [1.669389, 4.32285, 31.920316], [1.669389, 4.32285, 39.698739], [4.415389, 3.896412, 24.690661], [4.415389, 3.896412, 32.469084], [4.415389, 3.896412, 40.247507], [4.334704, 3.905781, 0.274384], [0.45951, 0.069431, 26.360883], [0.45951, 0.069431, 34.139306], [0.45951, 0.069431, 41.917729], [2.44786, 2.815431, 26.360883], [2.44786, 2.815431, 34.139306], [2.44786, 2.815431, 41.917729], [1.237981, 1.57685, 28.579873], [1.237981, 1.57685, 36.358296], [1.237981, 1.57685, 44.136719], [3.983981, 1.150412, 28.031104], [3.983981, 1.150412, 35.809527], [3.983981, 1.150412, 43.58795], [1.669389, 4.32285, 28.579873], [1.669389, 4.32285, 36.358296], [1.669389, 4.32285, 44.136719], [4.415389, 3.896412, 28.031104], [4.415389, 3.896412, 35.809527], [4.415389, 3.896412, 43.58795], [5.19386, 5.403831, 22.471671], [5.19386, 5.403831, 30.250094], [5.19386, 5.403831, 38.028517], [5.19386, 5.403831, 45.80694], [3.20551, 2.657831, 30.250094], [3.20551, 2.657831, 38.028517], [3.20551, 2.657831, 45.80694], [0.080685, 5.482631, 24.416277], [0.080685, 5.482631, 32.1947], [0.080685, 5.482631, 39.973123], [2.826685, 2.736631, 24.416277], [2.826685, 2.736631, 32.1947], [2.826685, 2.736631, 39.973123], [2.746, 2.746, -0.0], [0.080685, 5.482631, 28.305489], [0.080685, 5.482631, 36.083912], [0.080685, 5.482631, 43.862335], [2.826685, 2.736631, 28.305489], [2.826685, 2.736631, 36.083912], [2.826685, 2.736631, 43.862335], [2.844315, 5.344681, 26.360883], [2.844315, 5.344681, 34.139306], [2.844315, 5.344681, 41.917729], [0.063055, 2.598681, 26.360883], [0.063055, 2.598681, 34.139306], [5.555055, 2.598681, 41.917729], [2.809055, 0.128581, 22.471671], [2.809055, 0.128581, 30.250094], [2.809055, 0.128581, 38.028517], [2.809055, 0.128581, 45.80694], [0.098315, 2.874581, 30.250094], [0.098315, 2.874581, 38.028517], [0.098315, 2.874581, 45.80694]]}, "structure_after_relaxing_A": {"symbols": ["O", "O", "O", "O", "O", "O", "O", "O", "O", "O", "O", "O", "O", "O", "O", "O", "O", "O", "O", "O", "O", "O", "O", "O", "O", "O", "O", "O", "O", "O", "O", "O", "O", "Al", "Al", "Al", "Sc", "Sc", "Sc", "Sc", "Sc", "Sc", "Sc", "Sc", "La", "La", "La", "Bi", "Bi", "Bi", "La", "La", "Bi", "Bi", "Bi", "O", "O", "O", "O", "O", "O", "O", "O", "O", "O", "O", "O", "O", "O", "O", "O", "O", "O", "O", "O", "O", "O", "O", "O", "O", "O", "O", "O", "O", "O", "O", "O", "O", "O", "O", "O", "O", "O", "O", "Nb", "Nb", "Nb", "Nb", "Nb", "Nb", "Nb", "Nb", "Nb", "Nb", "Nb", "Nb", "Nb", "Na", "Na", "Na", "Na", "Na", "Na", "Na", "Na", "Na", "Na", "Na", "Na", "Na"], "cell": [[5.492, 0.0, 0.0], [0.0, 5.492, 0.0], [0.080685, -0.009369, 47.751546]], "positions": [[1.36531, 1.418845, 47.522104], [1.107064, 1.532542, 7.796073], [1.131071, 1.529, 15.993059], [3.985421, 1.083062, 8.451718], [4.002538, 1.075882, 16.604251], [1.578431, 4.238354, 47.597155], [1.565259, 4.402124, 7.891316], [1.580408, 4.397141, 16.03817], [4.443616, 3.952644, 8.546961], [4.442634, 3.970668, 16.696928], [0.391321, 0.118917, 1.943049], [0.456899, 0.156204, 10.116609], [0.474169, 0.150562, 18.2706], [2.329621, 2.754164, 1.983029], [2.270554, 2.788747, 10.199992], [2.322873, 2.85716, 18.373515], [1.077521, 1.686107, 4.591552], [1.106403, 1.678382, 12.767588], [1.031614, 1.759004, 20.580381], [3.77437, 1.021349, 3.790961], [3.801704, 1.009823, 11.97236], [3.848576, 1.046267, 19.957726], [1.761933, 4.493978, 4.318531], [1.778315, 4.471956, 12.542191], [1.657199, 4.360706, 20.910854], [4.448069, 3.798404, 3.582408], [4.473617, 3.803397, 11.746963], [4.540603, 3.760743, 20.133955], [5.094844, 5.324294, 6.217445], [5.12312, 5.325574, 14.397943], [3.271373, 2.701664, 6.13324], [3.309466, 2.693032, 14.314559], [3.235541, 2.553575, 22.527674], [0.017372, -0.014984, 0.008244], [0.02934, 5.488593, 8.171517], [0.040238, 5.471386, 16.315571], [2.77534, 2.742593, 8.171517], [2.822051, 2.752234, 16.34039], [0.010663, 5.502175, 4.067972], [0.04401, 5.486889, 12.257276], [0.048143, 5.531355, 20.407169], [2.749396, 2.74834, 4.065394], [2.79001, 2.740889, 12.257276], [2.831273, 2.709667, 20.461707], [2.782298, 5.366796, 1.995905], [2.845302, 5.317551, 10.18865], [2.86555, 5.314553, 18.288323], [5.413761, 2.638498, 1.922716], [5.499999, 2.554406, 10.112624], [0.095462, 2.461063, 18.347404], [2.69753, 0.167549, 6.142406], [2.734718, 0.164228, 14.325901], [0.03792, 2.928656, 6.233734], [0.080021, 2.927373, 14.401927], [0.191034, 3.111268, 22.162847], [1.228256, 1.548007, 24.145926], [1.237981, 1.57685, 31.920316], [1.244612, 1.590036, 39.705023], [3.955419, 1.11071, 24.792159], [3.983981, 1.150412, 32.469084], [3.972009, 1.138738, 40.263813], [4.072299, 1.275792, 0.349867], [1.649358, 4.274689, 24.084015], [1.669389, 4.32285, 31.920316], [1.708376, 4.34469, 39.717062], [4.435903, 3.849606, 24.732961], [4.415389, 3.896412, 32.469084], [4.447697, 3.85683, 40.262085], [4.277667, 4.026146, 0.412135], [0.483337, 0.049058, 26.37045], [0.45951, 0.069431, 34.139306], [0.432588, 0.086987, 41.93856], [2.422449, 2.843036, 26.375544], [2.44786, 2.815431, 34.139306], [2.439921, 2.822203, 41.928667], [1.21114, 1.612269, 28.579257], [1.237981, 1.57685, 36.358296], [1.217072, 1.614949, 44.171952], [3.980515, 1.168968, 28.021959], [3.983981, 1.150412, 35.809527], [3.966923, 1.165693, 43.644309], [1.688936, 4.359202, 28.600713], [1.669389, 4.32285, 36.358296], [1.687416, 4.354528, 44.148352], [4.414501, 3.914965, 28.034847], [4.415389, 3.896412, 35.809527], [4.412453, 3.909271, 43.625152], [5.104777, 5.369692, 22.520512], [5.190804, 5.42076, 30.251163], [5.19386, 5.403831, 38.028517], [5.237628, 5.400748, 45.891983], [3.201087, 2.665582, 30.250917], [3.20551, 2.657831, 38.028517], [3.22292, 2.724293, 45.81971], [0.031669, 5.601212, 24.44093], [0.080685, 5.482631, 32.1947], [-0.028281, 5.449891, 40.065401], [2.870472, 2.82661, 24.425073], [2.826685, 2.736631, 32.1947], [2.720448, 2.746307, 39.909607], [2.674136, 2.71733, -0.118992], [0.1089, 5.371161, 28.314296], [0.080685, 5.482631, 36.083912], [0.063139, 5.371922, 44.01337], [2.801557, 2.625168, 28.303113], [2.826685, 2.736631, 36.083912], [2.765205, 2.641704, 43.792582], [2.837332, 5.309651, 26.438992], [2.844315, 5.344681, 34.139306], [2.796189, 5.321613, 41.948509], [0.068934, 2.586692, 26.425951], [0.063055, 2.598681, 34.139306], [5.491959, 2.525016, 41.956735], [2.779724, 0.179586, 22.450547], [2.832522, 0.083893, 30.287631], [2.809055, 0.128581, 38.028517], [2.816691, 0.015522, 45.846143], [0.074114, 2.824663, 30.281682], [0.098315, 2.874581, 38.028517], [0.054246, 2.771064, 45.874403]]}}, "run_times": ["r²SCAN relaxation of a strained layer in the DFT code, 4 runs (20 atoms): 21 to 268 s each on 16 vCPUs (AMD EPYC, Intel Xeon).", "r²SCAN bands and permittivity of a strained layer in the DFT code, 2 runs (20 atoms): 62 to 166 s each on 16 vCPUs (AMD EPYC, Intel Xeon).", "r²SCAN, HSE06, dielectric-dependent hybrid and spin–orbit levels of a strained layer in the DFT code, 2 runs (20 atoms): 107 to 233 s each on 16 vCPUs (AMD EPYC).", "r²SCAN relaxation of the superlattice (120 atoms): 248 s on 16 vCPUs (AMD EPYC)."]}